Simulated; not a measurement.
{"formula": "CdSiP2", "space_group": "I-42d", "property": "sound speeds, the Debye temperature, and rough estimates of the thermal conductivity", "method": {"name": "Christoffel's equation for sound, starting from the crystal as relaxed in r²SCAN", "program": "dft", "run_in": "r²SCAN", "by_quantity": ["Debye temperature, longitudinal speed of sound, transverse speed of sound: r²SCAN, from the elastic constants"], "in_general": "The elastic constants, from strained cells in the ground state's own method, give the speeds and the Debye temperature. Cahill's model gives the conductivity of a glass, and Slack's formula a rough one for the crystal, with no scattering calculated and the anharmonicity guessed from Poisson's ratio. In our test on 51 measured crystals, with r²SCAN's elastic constants, Slack's was typically off by a factor of 2.6, either way. The ground state's own program gives the stresses. Our own scripts fit the elastic constants to them, and apply the published formulas."}, "values": {"longitudinal_sound_speed_of_a_polycrystal_in_km/s": 5.94, "shear_sound_speed_of_a_polycrystal_in_km/s": 3.28, "Debye_mean_of_the_sound_speeds_in_km/s": 3.62, "highest_sound_speed_in_any_direction_in_km/s": 6.33, "lowest_sound_speed_in_any_direction_in_km/s": 2.54, "acoustic_impedance_of_a_polycrystal_in_MRayl": 23.5, "Debye_temperature_from_the_elastic_constants_in_K": 389, "least_lattice_thermal_conductivity_at_300_K_by_Cahill's_model_in_W/(m_K)": 0.81, "lattice_thermal_conductivity_at_300_K_by_Slack's_formula_in_W/(m_K)": 7.8}, "structure": {"cell": {"a": 5.696, "c": 10.476}, "sites": [["Cd", "4a", 0, 0, 0], ["Si", "4b", 0, 0, 0.5], ["P", "8d", 0.2963, 0.25, 0.125]], "relaxed_in": "r²SCAN", "starting_structure": "a calculated one from the Open Quantum Materials Database"}, "notes_on_the_results": {"notes": ["Sound, from the elastic constants by the DFT code's r²SCAN: in a polycrystal 5.94 km/s lengthwise and 3.28 in shear, from a bulk modulus of 83.1 GPa, a shear modulus of 42.5 GPa and a density of 3.96 g/cm³. Its acoustic impedance is 23.5 MRayl.", "The three waves' speeds in km/s are 5.67, 3.82 and 3.70 along a; 5.26, 3.82 and 3.82 along c. Over all directions they range from 2.54 to 6.33.", "Debye temperature: 389 K, from a mean speed of 3.62 km/s, which is over the single crystal's directions and weights the slowest waves most.", "Cahill's model gives 0.81 W/(m K) at 300 K for the conductivity that its lattice would have as a glass, which is roughly the least that it could have.", "Slack's formula gives 7.8 W/(m K) at 300 K, for 8 atoms in the primitive cell and a Grüneisen parameter of 1.66, which is only guessed from Poisson's ratio, 0.28. No scattering of phonons was calculated."]}, "run_times": {"this_calculation": ["r²SCAN relaxation in a fixed cell for the elastic constants, 2 runs (8 atoms, 5×5×5 k-mesh): 28 s (5 steps) and 34 s (6 steps) on 16 vCPUs (AMD EPYC).", "r²SCAN relaxation in a fixed cell for the elastic constants, 3 runs (8 atoms, 5×5×5 k-mesh): from 11 s (2 steps) to 28 s (5 steps) on 4 vCPUs (AMD EPYC), summing to 65 s.", "Together these used 21 vCPU-minutes."]}}